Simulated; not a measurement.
{"material": "amorphous SiO₂/largely crystalline HfO₂ with an oxide layer of 75% Dy and 25% Rb", "family": "dipole layers between amorphous silica and largely crystalline hafnia", "design": {"dopant": "Rb", "codopant": "Dy", "share": 75}, "added_cations_1e14_per_cm2": {"Dy": 5.44, "Rb": 1.81}, "method": "Learned potentials made this structure. NEP89 quenched the two films, and PET-MAD relaxed them, and then, with every mass set to 25 u, melted the middle of the stack at 5000 K, held it at 3200 K for 4.5 ps, cooled it to 1400 K in 9 ps and then to 100 K, and relaxed it. r²SCAN in our DFT code at 500 eV (PAW, Γ point, dipole correction) then relaxed it for up to 12 steps, towards 0.12 eV/Å. Atoms tagged 0 stayed where the potentials put them, and those tagged 2 moved as one body. The undoped stacks' and crystalline oxides' values were calculated beforehand in our DFT code, with the same PAW files. A threshold shift is the vacuum step of a blank, which is the same stack with a layer of HfO₂, less this stack's. The learned potential is poor for open 4f shells, so it melted Y in place of Dy, and only the DFT relaxation tells the two apart. There Dy is trivalent, with its 4f electrons held in the core, so their levels are left out of the gap.", "check_against_measurements": "This method missed its check: for six elements, differences between mean shifts were 0.32 V off, where 0.25 was allowed and predicting no change gives 0.44. That supports a large change's direction, and not its size. The other quantities are unchecked. Measured with Dy alone, in other stacks: about −0.25 V from a 1 nm cap, of which an unknown share reached the interface (Van Elshocht et al., Journal of Vacuum Science and Technology B 27, 209, 2009). No measured shift was compared for Rb.", "limits": "There is no silicon channel, gate metal or fixed charge, and the layer was put at the interface by hand. The potentials have no explicit long-range electrostatics. PET-MAD's energies favour large dipoles more than r²SCAN's do, so it probably exaggerates differences between layers. The slab's free faces can set its gap. The melt's height is fixed by an assumed volume for each oxide, which the added thickness mostly repeats.", "note": "This is one small glass. Its step scatters from glass to glass by 0.6 to 1.2 V, depending on the layer, so only the mean of many is a prediction. A state's shares are as our DFT code divides it among the atoms, and another division would give other shares.", "caution": "Some of these results are doubtful; see the notes after them.", "zero_of_the_shifts": "The blank only adds HfO₂ to HfO₂, which should shift nothing, yet its vacuum step lies 0.26 ± 0.05 V from that of the stack with no layer, for an unknown cause. So the zero of these shifts is unsure by about that much, and those from the blank were mostly more negative than the measured ones.", "threshold_shift_of_all_cells_V": {"mean": -0.789, "standard_error": 0.092, "cells": 127, "mean_from_the_stack_with_no_layer": -0.521}, "r2SCAN": {"vacuum_step_hafnia_less_silica_eV": -0.169, "slab_gap_eV": 3.682, "highest_filled_state_shares": {"Si": 0.05, "O": 0.93, "Hf": 0.0, "Dy": 0.0, "Rb": 0.01}, "lowest_empty_state_shares": {"Si": 0.17, "O": 0.63, "Hf": 0.02, "Dy": 0.16, "Rb": 0.02}, "threshold_shift_V": -1.744, "largest_force_left_eV_per_angstrom": 0.061, "dopants": {"Dy": {"effective_coordination_number": 4.86, "oxygen_bond_angstrom": 2.238, "share_of_its_oxygens_on_Si": 0.55, "share_of_its_oxygens_on_Hf": 0.55}, "Rb": {"effective_coordination_number": 6.73, "oxygen_bond_angstrom": 2.995, "share_of_its_oxygens_on_Si": 0.8, "share_of_its_oxygens_on_Hf": 0.2}}, "Si_O_Si_bridges": 42, "oxygens_on_one_Si": 12, "O_O_bonds": 0}, "structure_from_the_learned_potentials": {"cell_angstrom": [10.5, 10.5, 29.0], "elements": "Si Si O O O O Si Si O Si Si Si O O Si O O O O O Si Si Si O Si Si O O Si Si O Si O O O O O Si Si O O O O O O O O O O O Si O Si O O O Si O O O Si O O O O O O O O Si Si O O O O O O O O Hf Hf O Hf Hf O O Hf O O Hf Hf O O O Hf O O O O O O O Hf O O Hf Hf Hf Hf O O Hf Hf O O O Hf Hf O O O O O O Hf O O Hf Hf O O O O Hf O O Hf O O O Hf O Hf O O O Dy O O Dy Rb O Dy O O Dy Dy Dy O O O Rb", "tags": "010100010111011111010101011000001110111100011011101101011010000110011010122222112222222112211212121211111112222112212221112122121212211111221111111111111111111111", "positions_angstrom": [[0.085, 1.847, 6.183], [1.347, 8.524, 9.272], [5.733, 1.923, 8.845], [1.433, 2.641, 11.391], [9.48, 2.924, 5.552], [9.494, 8.159, 6.123], [8.336, 3.964, 6.178], [0.407, 8.13, 12.014], [6.788, 7.422, 5.893], [3.02, 2.382, 11.313], [6.97, 1.979, 9.909], [2.681, 9.821, 11.576], [6.843, 3.628, 5.604], [6.971, 7.88, 13.443], [6.793, 4.998, 10.969], [0.476, 7.613, 15.062], [6.919, 1.075, 11.258], [7.966, 0.663, 13.814], [8.656, 5.58, 6.074], [5.268, 8.043, 9.137], [0.212, 9.227, 6.474], [10.352, 3.288, 11.485], [4.4, 2.756, 8.45], [9.249, 2.181, 12.074], [8.275, 7.118, 6.555], [6.797, 7.397, 9.306], [2.398, 9.499, 9.993], [4.267, 8.167, 5.111], [3.259, 9.254, 5.862], [3.869, 7.798, 8.23], [1.657, 8.867, 5.75], [5.261, 3.991, 5.865], [6.749, 2.853, 13.061], [7.401, 8.13, 10.652], [6.457, 5.848, 9.64], [4.216, 2.88, 5.24], [1.168, 9.559, 12.235], [3.802, 0.613, 15.724], [7.828, 7.497, 12.099], [3.61, 3.034, 9.88], [1.594, 2.156, 5.634], [10.28, 0.24, 5.987], [2.362, 7.375, 8.658], [10.463, 4.544, 12.382], [2.968, 7.716, 14.781], [8.092, 7.309, 8.175], [8.338, 1.548, 9.163], [3.255, 0.817, 11.509], [3.902, 3.034, 12.544], [3.715, 9.208, 7.432], [5.345, 3.674, 13.045], [9.358, 8.014, 12.566], [5.203, 6.975, 5.79], [1.904, 5.277, 14.723], [8.313, 3.641, 7.759], [3.949, 9.681, 16.597], [7.769, 1.64, 12.575], [0.012, 2.103, 7.784], [0.4, 7.829, 10.398], [4.516, 6.73, 7.23], [3.172, 1.799, 5.911], [5.078, 5.465, 5.165], [3.427, 1.845, 7.522], [1.352, 7.024, 12.719], [9.994, 3.529, 9.886], [3.462, 0.288, 5.354], [4.916, 3.97, 7.477], [3.799, 8.918, 12.27], [7.158, 3.53, 10.424], [9.313, 2.744, 8.652], [1.687, 6.799, 14.31], [0.502, 9.185, 8.092], [5.338, 0.774, 18.235], [4.231, 4.305, 22.076], [1.754, 2.55, 23.834], [4.563, 6.055, 23.888], [9.813, 2.548, 23.888], [1.754, 6.052, 23.834], [2.836, 9.454, 20.25], [9.252, 6.067, 18.38], [3.12, 9.552, 22.361], [7.003, 9.553, 23.832], [5.708, 7.801, 23.462], [0.457, 4.297, 23.463], [4.231, 0.803, 22.077], [1.703, 7.802, 21.875], [0.456, 7.798, 23.462], [2.756, 0.733, 18.393], [3.884, 2.13, 16.369], [0.459, 0.798, 23.463], [8.371, 9.551, 22.36], [4.719, 5.877, 16.562], [2.808, 6.069, 20.142], [9.483, 0.799, 22.076], [4.103, 2.43, 18.576], [6.953, 7.798, 21.875], [10.464, 0.854, 18.067], [1.754, 9.55, 23.834], [8.118, 9.594, 20.192], [7.005, 6.054, 23.835], [0.273, 2.616, 19.882], [0.286, 9.577, 19.915], [6.638, 4.22, 19.812], [8.188, 2.702, 16.369], [5.606, 9.581, 20.147], [1.412, 7.845, 19.716], [1.424, 4.338, 19.626], [3.12, 6.054, 22.361], [5.706, 0.801, 23.463], [4.562, 9.551, 23.887], [7.001, 2.55, 23.832], [4.167, 9.58, 18.686], [9.274, 9.59, 18.408], [9.814, 6.049, 23.885], [1.703, 4.301, 21.878], [5.578, 5.966, 19.866], [8.37, 2.548, 22.362], [8.371, 6.049, 22.36], [4.56, 2.554, 23.889], [7.947, 0.774, 18.195], [2.799, 2.626, 20.175], [0.154, 8.04, 17.892], [9.481, 4.297, 22.077], [5.506, 2.497, 20.124], [3.12, 2.553, 22.36], [6.953, 0.8, 21.876], [8.679, 9.561, 16.286], [5.706, 4.302, 23.464], [9.258, 2.582, 18.361], [6.951, 4.303, 21.878], [8.113, 6.055, 20.212], [1.703, 0.803, 21.876], [9.482, 7.8, 22.073], [6.738, 7.799, 19.802], [8.11, 7.817, 18.351], [5.481, 3.903, 18.042], [6.705, 0.792, 19.804], [7.975, 4.423, 18.315], [4.232, 7.803, 22.074], [9.813, 9.549, 23.887], [1.314, 0.857, 19.756], [0.294, 6.118, 19.762], [4.151, 6.213, 18.442], [5.314, 7.909, 18.328], [5.495, 4.885, 11.942], [10.482, 4.286, 18.022], [3.454, 4.324, 15.849], [5.247, 4.181, 14.565], [2.867, 4.317, 18.101], [8.816, 7.811, 15.11], [2.271, 5.428, 10.793], [2.346, 0.305, 15.095], [1.798, 8.973, 16.321], [8.443, 6.072, 16.294], [2.769, 7.855, 18.153], [6.854, 4.54, 16.348], [4.801, 8.728, 14.077], [7.322, 0.766, 15.9], [5.172, 0.334, 14.813], [7.863, 5.882, 11.835], [8.096, 2.546, 20.128], [0.1, 2.942, 14.713]]}, "structure_after_r2SCAN": {"cell_angstrom": [10.5, 10.5, 29.0], "elements": "Si Si O O O O Si Si O Si Si Si O O Si O O O O O Si Si Si O Si Si O O Si Si O Si O O O O O Si Si O O O O O O O O O O O Si O Si O O O Si O O O Si O O O O O O O O Si Si O O O O O O O O Hf Hf O Hf Hf O O Hf O O Hf Hf O O O Hf O O O O O O O Hf O O Hf Hf Hf Hf O O Hf Hf O O O Hf Hf O O O O O O Hf O O Hf Hf O O O O Hf O O Hf O O O Hf O Hf O O O Dy O O Dy Rb O Dy O O Dy Dy Dy O O O Rb", "tags": "010100010111011111010101011000001110111100011011101101011010000110011010122222112222222112211212121211111112222112212221112122121212211111221111111111111111111111", "positions_angstrom": [[0.085, 1.847, 6.183], [1.342, 8.517, 9.266], [5.733, 1.923, 8.845], [1.392, 2.664, 11.375], [9.48, 2.924, 5.552], [9.494, 8.159, 6.123], [8.336, 3.964, 6.178], [0.314, 8.192, 11.95], [6.788, 7.422, 5.893], [2.973, 2.393, 11.288], [6.983, 1.98, 9.878], [2.617, 9.846, 11.58], [6.843, 3.628, 5.604], [6.874, 7.94, 13.384], [6.785, 4.998, 10.892], [0.307, 7.825, 14.914], [6.905, 1.065, 11.207], [7.914, 0.631, 13.735], [8.656, 5.58, 6.074], [5.253, 8.045, 9.134], [0.212, 9.227, 6.474], [10.316, 3.299, 11.47], [4.4, 2.756, 8.45], [9.21, 2.191, 12.038], [8.275, 7.118, 6.555], [6.782, 7.401, 9.273], [2.389, 9.482, 9.995], [4.267, 8.167, 5.111], [3.259, 9.254, 5.862], [3.869, 7.798, 8.23], [1.657, 8.867, 5.75], [5.261, 3.991, 5.865], [6.688, 2.833, 13.012], [7.363, 8.143, 10.608], [6.466, 5.841, 9.561], [4.216, 2.88, 5.24], [1.065, 9.628, 12.166], [3.642, 0.838, 15.422], [7.742, 7.526, 12.063], [3.59, 3.039, 9.861], [1.594, 2.156, 5.634], [10.28, 0.24, 5.987], [2.362, 7.375, 8.658], [10.412, 4.573, 12.34], [2.782, 7.885, 14.74], [8.092, 7.309, 8.175], [8.346, 1.533, 9.132], [3.201, 0.833, 11.469], [3.842, 3.049, 12.525], [3.715, 9.208, 7.432], [5.305, 3.684, 12.944], [9.265, 8.08, 12.492], [5.203, 6.975, 5.79], [1.748, 5.438, 14.668], [8.313, 3.641, 7.759], [3.789, 9.895, 16.293], [7.735, 1.635, 12.524], [0.012, 2.103, 7.784], [0.339, 7.845, 10.348], [4.516, 6.73, 7.23], [3.172, 1.799, 5.911], [5.078, 5.465, 5.165], [3.427, 1.845, 7.522], [1.261, 7.091, 12.645], [9.984, 3.542, 9.868], [3.462, 0.288, 5.354], [4.916, 3.97, 7.477], [3.708, 8.949, 12.312], [7.202, 3.53, 10.382], [9.313, 2.744, 8.652], [1.528, 6.954, 14.255], [0.502, 9.185, 8.092], [5.186, 1.014, 17.925], [4.006, 4.576, 21.796], [1.53, 2.821, 23.554], [4.339, 6.326, 23.608], [9.588, 2.818, 23.608], [1.53, 6.323, 23.555], [2.634, 9.732, 19.968], [9.084, 6.328, 18.144], [2.896, 9.823, 22.081], [6.779, 9.824, 23.552], [5.484, 8.072, 23.182], [0.232, 4.568, 23.184], [4.006, 1.074, 21.797], [1.478, 8.073, 21.595], [0.231, 8.069, 23.182], [2.587, 0.975, 18.094], [3.703, 2.34, 16.083], [0.234, 1.069, 23.184], [8.147, 9.822, 22.081], [4.634, 6.157, 16.303], [2.617, 6.348, 19.852], [9.258, 1.07, 21.796], [3.934, 2.674, 18.288], [6.729, 8.069, 21.595], [10.319, 1.118, 17.799], [1.53, 9.821, 23.554], [7.899, 9.851, 19.925], [6.78, 6.324, 23.555], [0.082, 2.878, 19.634], [0.09, 9.853, 19.681], [6.444, 4.458, 19.52], [8.092, 2.931, 16.119], [5.393, 9.85, 19.879], [1.216, 8.115, 19.458], [1.26, 4.601, 19.352], [2.895, 6.325, 22.081], [5.481, 1.072, 23.183], [4.338, 9.822, 23.608], [6.776, 2.821, 23.553], [3.984, 9.851, 18.416], [9.098, 9.863, 18.19], [9.589, 6.32, 23.606], [1.479, 4.572, 21.598], [5.382, 6.2, 19.518], [8.145, 2.819, 22.082], [8.146, 6.32, 22.081], [4.336, 2.825, 23.609], [7.797, 1.062, 17.976], [2.598, 2.878, 19.876], [-0.02, 8.316, 17.66], [9.256, 4.568, 21.797], [5.288, 2.752, 19.85], [2.896, 2.824, 22.081], [6.728, 1.071, 21.597], [8.521, 9.857, 16.126], [5.481, 4.573, 23.184], [9.1, 2.848, 18.136], [6.726, 4.574, 21.598], [7.897, 6.327, 19.937], [1.479, 1.074, 21.596], [9.257, 8.071, 21.794], [6.55, 8.059, 19.522], [7.937, 8.084, 18.09], [5.382, 4.034, 17.679], [6.503, 1.053, 19.541], [7.838, 4.666, 18.074], [4.007, 8.074, 21.794], [9.588, 9.82, 23.608], [1.145, 1.121, 19.478], [0.112, 6.382, 19.518], [3.952, 6.529, 18.146], [5.145, 8.198, 18.037], [5.438, 4.831, 11.78], [10.348, 4.545, 17.774], [3.414, 4.539, 15.637], [5.232, 4.328, 14.404], [2.764, 4.577, 17.837], [8.66, 8.098, 14.969], [2.23, 5.444, 10.82], [2.176, 0.536, 14.816], [1.583, 9.263, 16.112], [8.343, 6.326, 16.096], [2.585, 8.148, 17.882], [6.806, 4.762, 16.082], [4.687, 8.822, 14.152], [7.13, 1.025, 15.75], [5.03, 0.539, 14.561], [7.783, 5.905, 11.818], [7.886, 2.814, 19.872], [0.134, 2.951, 14.704]]}, "notes_on_the_results": {"known_limit": "Where our DFT code holds a lanthanide's 4f shell in the core, it uses pslibrary's PAW files with an added f projector. That projector was set by agreement with VASP, so a repeat in VASP isn't wholly independent. "}, "run_times": ["melt and quench of 2 cells with the learned potential PET-MAD, 64 runs (162 atoms): 2,013 to 7,165 s each on 4 vCPUs (AMD EPYC, Intel Xeon).", "r²SCAN relaxation in our DFT code, 127 runs (162 atoms): 134 to 1,082 s each on 16 vCPUs (AMD EPYC, Intel Xeon).", "HSE06 single point in our DFT code, 4 runs (162 atoms): 441 to 840 s each on 16 vCPUs (AMD EPYC, Intel Xeon)."]}